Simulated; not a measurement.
{"formula": "Mg5TiIr6", "space_group": "Immm", "property": "optical response and colour of a metal", "method": {"name": "r²SCAN", "program": "dft", "known_error": "In our tests on 21 metals, its reflectance near 633 nm missed the measured one by 4 percentage points in the median, but by 19 to 28 in copper, TiN and AuAl₂, and in an earlier test by 38 in VN."}, "notes": ["The spectrum is that of independent particles, without local fields or spin–orbit coupling. The free electrons' damping isn't calculated, but taken as 0.1 eV. The transitions between bands are smeared by 0.1 eV, and their lifetimes, which would smooth peaks and dips, are left out.", "A reflectance is a flat surface's at normal incidence, and the colour is that of its mirror reflection in daylight. They and ε are means over polarisations. The film is free-standing and has that mean ε, and the sunlight is AM1.5G. The sphere is far smaller than the wavelength, and a value for a range is a mean over photon energy. The dip is the lowest clear local minimum from 390 to 750 nm, and its place is only rough.", "The lowest plasmon is taken as the first energy at which ε₁ rises through zero with an ε₂ under 2, or under 5 if that zero is sharp. The strongest peak of energy loss can lie far higher. Over 8 eV ε₁ often grazes zero, so the plasmon can be many eV wide, and another zero could have counted. Its energy hasn't been tested against measurement."], "values": {"unscreened_plasma_energy_of_free_electrons_eV": 5.79, "least_unscreened_plasma_energy_over_polarisations_eV": 4.86, "polarisation_of_plasmon_and_onset": "along b", "lowest_plasmon_eV": 17.27, "interband_onset_eV": null, "reflectance_percent": {"450 nm": 51, "550 nm": 52, "633 nm": 49, "650 nm": 48}, "permittivity_at_633_nm": {"ε1": 0.51, "ε2": 15}, "dip_in_reflectance": {"wavelength_nm": 670, "reflectance_percent": 48}, "interband_ε2": {"0.5 eV": 121, "0.75 eV": 39, "1 eV": 20, "1.25 eV": 11, "1.5 eV": 8.5, "2 eV": 16, "3 eV": 14, "5 eV": 7.0}, "colour_CIELAB": {"L*": 77, "a*": -1, "b*": 0, "C*": 1}, "sunlight_absorbed_by_an_opaque_piece_percent": 35, "daylight_through_a_10_nm_film_percent": 27, "width_of_hyperbolic_range_eV": 0.0, "absorption_of_a_small_sphere_in_water_um2_per_um3": {"400 to 700 nm": 17, "700 to 1350 nm": 6.7}, "mean_interband_ε2_from_800_to_2500_nm": 31}, "structure": {"cell": {"a": 4.359, "b": 6.19, "c": 13.064}, "sites": [["Mg", "2a", 0, 0, 0], ["Mg", "4i", 0, 0, 0.3302], ["Mg", "4j", 0.5, 0, 0.1664], ["Ti", "2d", 0.5, 0, 0.5], ["Ir", "4h", 0, 0.243, 0.5], ["Ir", "8l", 0, 0.254, 0.1635]], "relaxed_in": "r²SCAN", "starting_structure": "a calculated one from the Alexandria database"}, "ground_state": {"method": "r²SCAN", "program": "dft", "energy_above_hull_meV_per_atom": 40, "magnetic_order": "none"}, "notes_on_the_results": {"notes": ["The free electrons' plasma energy is 5.79 eV (5.7 along a, 6.7 along b and 4.9 along c). The plasmon is given for light polarised along b, where the crystal conducts best. That polarisation's ε₁ first rises through zero at 1.76 eV, but with an ε₂ of 12 that is too damped to count as a plasmon. The lowest zero that is sharp, or has little loss, is the plasmon at 17.27 eV.", "Up to 8 eV, the mean ε₂ of the transitions between bands has a local peak of 16 at 2.2 eV. For light polarised along b, the ε₂ of the transitions between bands is already over 1 at 0.3 eV, the lowest energy that is looked at, so no onset is given. A clear window, in which it stays under 1 just above the plasmon, is looked for only where the plasmon lies under 5 eV.", "At 633 nm, by axis, ε is −0.72 + 15i along a, 4.0 + 15i along b and −1.8 + 16i along c. Depending on the polarisation, it reflects 50% along a, 46% along b and 52% along c, a contrast of 6 points.", "Between 0.5 and 5 eV, a small sphere of it in water absorbs with its most prominent peak at 1.68 eV, where its cross-section for each volume is 17 μm² per μm³ and ε is −5.1 + 9.4i for the polarisation that absorbs most. By 5 eV that cross-section has risen further, to 68. The sphere's plasmon needs ε₁ near −3.5 and a small ε₂.", "From 1.76 eV to 2.25 eV, ε₁ is negative for one polarisation and positive for another, and that is the widest of several such stretches. But to count as hyperbolic it has to be larger in size than ε₂ in both, and no such range is 0.05 eV wide. Within that stretch it comes nearest at 2.08 eV, where ε is −0.92 + 16i along a, 3.0 + 19i along b and −2.3 + 16i along c."]}, "run_times": {"this_property": ["r²SCAN single point with independent-particle optics (12 atoms, 320 k-points, 160-point k-mesh for the optics, 174 bands, k·p interpolation between the k-points): 2.0 min on 4 vCPUs (AMD EPYC)."]}}